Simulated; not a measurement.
{"formula": "C22H26Cl2N6Pd", "space_group": "P-1", "property": "band gap", "method": {"name": "HSE06, without phonons or spin–orbit coupling, but for the values that name the coupling", "program": "dft", "known_error": "In our tests on crystals of molecules or rare-gas atoms, HSE06's gap was 2 to 4.6 eV narrower than our G₀W₀'s and 3.8 narrower than one measured band gap, though 0.3 above one edge of absorption."}, "notes": ["If this gap lies between the filled and the empty d levels of Pd, excitations within that shell can absorb light far below it.", "HSE06's band edges were sought on its k-mesh, at points where the ground state's bands lie at or near their edges, and where its own levels pointed to a narrower gap. So a place that symmetry doesn't fix is usually taken from those bands, and is only rough.", "Coordinates of k are in the reciprocal axes of the conventional cell."], "values": {"band_gap_eV": 4.06, "gap_type": "indirect, but nearly direct", "valence_top_at": "zone-boundary point k = (0.5, 0, 0)", "conduction_bottom_at": "near k = (0.1, −0.08, 0.24)", "least_direct_gap_eV": 4.09, "least_direct_gap_at": "zone-boundary point k = (0.5, 0, 0)", "band_gap_with_spin_orbit_eV": 3.99}, "structure": {"cell": {"a": 8.059, "b": 8.682, "c": 9.301, "alpha": 109.65, "beta": 115.56, "gamma": 89.36}, "sites": [["N", "2i", 0.2941, 0.2271, 0.3452], ["N", "2i", 0.3454, 0.1243, 0.5299], ["N", "2i", 0.3968, 0.2567, 0.5109], ["H", "2i", 0.0207, 0.3357, 0.4424], ["H", "2i", 0.0513, 0.7559, 0.0902], ["H", "2i", 0.1405, 0.5012, 0.9715], ["H", "2i", 0.1578, 0.9179, 0.6175], ["H", "2i", 0.1782, 0.549, 0.74], ["H", "2i", 0.1786, 0.3443, 0.1757], ["H", "2i", 0.3469, 0.4735, 0.3821], ["H", "2i", 0.3375, 0.161, 0.7615], ["H", "2i", 0.4007, 0.6673, 0.6762], ["H", "2i", 0.4288, 0.2057, 0.1159], ["H", "2i", 0.4563, -0.0021, 0.6982], ["H", "2i", 0.4392, 0.7932, 0.2236], ["H", "2i", 0.4755, 0.423, 0.1719], ["Pd", "1a", 0, 0, 0], ["C", "2i", 0.007, 0.3177, 0.5467], ["C", "2i", 0.0334, 0.7346, 0.1915], ["C", "2i", 0.0737, 0.4089, 0.8425], ["C", "2i", 0.0952, 0.4359, 0.7119], ["C", "2i", 0.098, 0.8278, 0.488], ["C", "2i", 0.1187, 0.8568, 0.3569], ["C", "2i", 0.1786, 0.0798, 0.254], ["C", "2i", 0.2125, 0.0118, 0.3792], ["C", "2i", 0.3152, 0.3533, 0.2798], ["C", "2i", 0.4299, 0.122, 0.7025], ["C", "2i", 0.4637, 0.3262, 0.2189], ["Cl", "2i", 0.2302, 0.8879, 0.9276]], "relaxed_in": "r²SCAN+rVV10", "starting_structure": "a measured one from the Crystallography Open Database"}, "ground_state": {"method": "r²SCAN+rVV10", "program": "dft", "energy_above_hull_meV_per_atom": 235, "band_gap_eV": 2.9, "magnetic_order": "none"}, "notes_on_the_results": {"notes": ["The gap with spin–orbit coupling is HSE06's, less the 0.07 eV that the coupling takes from the gap in r²SCAN on this structure.", "The remaining notes are on the crystal's structure and ground state.", "Its volume ends 6% smaller than in the measured structure from which it began. The calculation leaves out thermal and zero-point expansion."]}, "run_times": {"this_property": ["HSE06 single point with band energies (57 atoms, 3×3×3 k-mesh, bands at 8 k-points): 90 s on 32 vCPUs (Intel Xeon).", "r²SCAN single point, 2 runs (57 atoms): 16 s (3×3×3 k-mesh) and 23 s (80 k-points) on 16 vCPUs (Intel Xeon).", "r²SCAN single point with band energies, 3 runs (57 atoms, 3×3×3 k-mesh): from 18 s (bands at 97 k-points) to 21 s (bands at 30 k-points) on 16 vCPUs, summing to 58 s.", "r²SCAN+SOC single point with band energies (57 atoms, 3×3×3 k-mesh, with a search for the band edges over many further k-points): 18 s on 16 vCPUs (AMD EPYC).", "Together these used 79 vCPU-minutes.", "Of these, the runs added for a study of the band edges with spin–orbit coupling (methods run: r²SCAN, r²SCAN+SOC) used 31 vCPU-minutes.", "A calculation may also rest on runs that weren't added for it."]}}